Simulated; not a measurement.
{"material": "amorphous SiO₂/largely crystalline HfO₂ with an oxide layer of 50% Na and 50% Zr", "family": "dipole layers between amorphous silica and largely crystalline hafnia", "design": {"dopant": "Zr", "codopant": "Na", "share": 50}, "added_cations_1e14_per_cm2": {"Na": 3.63, "Zr": 3.63}, "method": "Learned potentials made this structure. NEP89 quenched the two films, and PET-MAD relaxed them, and then, with every mass set to 25 u, melted the middle of the stack at 5000 K, held it at 3200 K for 4.5 ps, cooled it to 1400 K in 9 ps and then to 100 K, and relaxed it. r²SCAN at 500 eV (PAW, Γ point, dipole correction) then relaxed it for up to 12 steps, towards 0.12 eV/Å. Atoms tagged 0 stayed where the potentials put them, and those tagged 2 moved as one body. The undoped stacks' and crystalline oxides' values were calculated beforehand in the DFT code, with the same PAW files. A threshold shift is the vacuum step of a blank, which is the same stack with a layer of HfO₂, less this stack's.", "check_against_measurements": "This method missed its check: for six elements, differences between mean shifts were 0.32 V off, where 0.25 was allowed and predicting no change gives 0.44. That supports a large change's direction, and not its size. The other quantities are unchecked. No measured shift was compared for Na. No measured shift was compared for Zr.", "limits": "There is no silicon channel, gate metal or fixed charge, and the layer was put at the interface by hand. The potentials have no explicit long-range electrostatics. PET-MAD's energies favour large dipoles more than r²SCAN's do, so it probably exaggerates differences between layers. The slab's free faces can set its gap. The melt's height is fixed by an assumed volume for each oxide, which the added thickness mostly repeats.", "note": "This is one small glass. Its step scatters from glass to glass by 0.6 to 1.2 V, depending on the layer, so only the mean of many is a prediction. A state's shares are as the DFT code divides it among the atoms, and another division would give other shares.", "zero_of_the_shifts": "The blank only adds HfO₂ to HfO₂, which should shift nothing, yet its vacuum step lies 0.26 ± 0.05 V from that of the stack with no layer, for an unknown cause. So the zero of these shifts is unsure by about that much, and those from the blank were mostly more negative than the measured ones.", "threshold_shift_of_all_cells_V": {"mean": -0.966, "standard_error": 0.083, "cells": 127, "mean_from_the_stack_with_no_layer": -0.701}, "r2SCAN": {"vacuum_step_hafnia_less_silica_eV": -0.525, "slab_gap_eV": 3.979, "highest_filled_state_shares": {"O": 0.96, "Si": 0.0, "Hf": 0.04, "Zr": 0.0, "Na": 0.0}, "lowest_empty_state_shares": {"O": 0.33, "Si": 0.02, "Hf": 0.04, "Zr": 0.61, "Na": 0.01}, "threshold_shift_V": -0.84, "largest_force_left_eV_per_angstrom": 0.1, "dopants": {"Na": {"effective_coordination_number": 4.21, "oxygen_bond_angstrom": 2.352, "share_of_its_oxygens_on_Si": 0.41, "share_of_its_oxygens_on_Hf": 0.76}, "Zr": {"effective_coordination_number": 5.29, "oxygen_bond_angstrom": 2.074, "share_of_its_oxygens_on_Si": 0.5, "share_of_its_oxygens_on_Hf": 0.56}}, "Si_O_Si_bridges": 42, "oxygens_on_one_Si": 13, "O_O_bonds": 0}, "structure_from_the_learned_potentials": {"cell_angstrom": [10.5, 10.5, 29.0], "elements": "O O O O O Si Si O Si Si Si Si O O O O O O Si O O O Si O Si Si O Si Si O O O O O O Si O O O O Si O O O O Si Si Si O O O Si Si Si O O O O O O O Si O O O Si O O Si Si O O Hf O O O Hf Hf O O O O Hf O O Hf O O Hf O Hf O O O Hf O O O O O Hf Hf O O O O O O O Hf O O O O O O O Hf Hf Hf Hf O O O O O Hf O O Hf Hf O O Hf Hf O O Hf Hf O Hf Hf O O Zr Zr O O O Na O O O Na O O Na O Na Zr O Zr", "tags": "000111011101001011000011101100111010001100010100101011000010011110001111122112112121112111222211122221122222211211121122211122222212112112111221111111111111111111", "positions_angstrom": [[0.65, 7.372, 8.838], [7.923, 1.244, 9.067], [8.606, 9.774, 6.054], [8.205, 7.997, 16.714], [2.17, 5.687, 11.353], [7.886, 6.891, 10.15], [7.054, 9.508, 6.496], [6.699, 7.123, 11.23], [7.944, 2.825, 9.408], [5.189, 7.547, 11.786], [3.577, 5.791, 7.429], [1.146, 1.996, 13.048], [9.646, 9.429, 8.361], [1.666, 3.479, 5.502], [8.929, 8.107, 10.376], [0.365, 2.667, 7.6], [0.006, 4.583, 12.181], [2.614, 4.258, 15.58], [6.63, 6.561, 7.232], [2.725, 1.775, 7.123], [2.504, 6.864, 6.83], [7.392, 6.573, 8.676], [1.496, 4.936, 12.577], [0.668, 9.335, 10.65], [5.226, 3.21, 11.062], [6.426, 0.661, 8.804], [5.672, 0.312, 10.2], [9.083, 4.443, 11.48], [10.016, 9.482, 6.793], [9.395, 3.806, 5.729], [9.021, 3.098, 10.584], [8.84, 5.639, 10.454], [2.128, 3.426, 12.86], [0.58, 0.2, 6.61], [4.997, 5.508, 17.034], [1.262, 1.297, 7.613], [8.175, 3.65, 8.042], [7.003, 2.709, 5.803], [6.472, 3.148, 10.046], [5.149, 9.142, 12.075], [0.353, 3.848, 6.453], [1.536, 0.612, 9.042], [5.041, 6.431, 7.52], [3.083, 10.221, 11.113], [3.737, 4.37, 6.683], [1.816, 5.642, 15.498], [5.783, 1.675, 6.112], [3.136, 2.977, 6.118], [8.016, 4.684, 12.635], [4.432, 2.27, 5.385], [1.025, 1.304, 11.594], [7.929, 3.869, 6.456], [3.426, 5.73, 10.351], [1.619, 0.161, 10.593], [6.676, 9.743, 8.069], [6.801, 7.912, 6.327], [5.627, 1.62, 7.746], [6.175, 0.134, 5.67], [4.847, 6.712, 13.135], [0.434, 5.36, 7.07], [0.163, 8.031, 6.377], [10.264, 8.549, 9.563], [2.746, 6.874, 16.03], [5.656, 3.345, 12.62], [4.444, 4.552, 10.696], [0.928, 6.899, 7.283], [2.892, 5.455, 8.86], [7.207, 5.324, 6.345], [4.614, 0.24, 11.488], [8.67, 8.834, 15.354], [4.161, 7.152, 10.575], [9.26, 10.27, 15.716], [5.072, 6.424, 15.236], [1.676, 0.089, 21.602], [10.42, 8.194, 23.612], [7.19, 7.139, 19.87], [8.989, 6.057, 15.94], [3.423, 1.506, 22.086], [0.422, 5.719, 16.262], [0.389, 1.364, 19.66], [6.924, 0.136, 23.557], [9.556, 7.62, 14.692], [10.421, 6.754, 22.089], [3.457, 1.531, 20.025], [8.512, 1.753, 17.515], [9.076, 4.969, 19.625], [5.171, 7.869, 21.799], [3.157, 8.122, 19.109], [10.031, 0.421, 18.162], [2.672, 10.358, 17.958], [5.172, 9.342, 23.187], [8.683, 5.34, 21.603], [3.422, 0.137, 23.558], [8.669, 7.866, 21.801], [4.056, 3.663, 16.974], [7.368, 1.963, 14.453], [5.084, 4.068, 14.91], [6.918, 8.195, 23.615], [5.172, 2.62, 21.795], [6.924, 5.385, 23.558], [5.172, 4.092, 23.186], [1.863, 2.895, 19.421], [6.328, 0.232, 16.326], [10.425, 5.386, 23.562], [3.422, 5.387, 23.56], [3.423, 8.196, 23.613], [8.683, 0.089, 21.603], [1.674, 5.339, 21.603], [10.424, 0.134, 23.56], [8.641, 7.888, 18.831], [0.224, 3.989, 19.325], [8.673, 2.618, 21.8], [5.581, 2.598, 17.869], [0.413, 1.4, 16.564], [0.201, 8.921, 18.037], [1.672, 7.867, 21.802], [7.038, 5.981, 14.994], [2.037, 8.449, 17.416], [3.421, 6.757, 22.088], [6.92, 6.756, 22.089], [1.673, 9.342, 23.188], [6.641, 1.657, 20.017], [7.129, 4.3, 19.558], [10.012, 6.777, 19.895], [5.177, 0.093, 21.602], [10.424, 2.945, 23.61], [8.673, 9.341, 23.188], [6.921, 2.946, 23.611], [1.675, 2.617, 21.798], [1.675, 4.091, 23.187], [6.782, 0.73, 18.204], [3.425, 2.945, 23.612], [5.455, 9.812, 18.763], [5.48, 3.338, 19.793], [6.922, 1.508, 22.087], [8.615, 5.859, 17.872], [8.327, 9.934, 18.766], [8.676, 4.091, 23.187], [3.802, 9.987, 19.614], [7.508, 9.079, 14.218], [2.296, 0.912, 16.179], [10.424, 1.504, 22.086], [5.174, 5.342, 21.601], [2.439, 2.506, 17.585], [9.107, 1.864, 15.472], [4.026, 2.562, 13.787], [8.642, 4.005, 15.547], [4.854, 0.725, 13.151], [2.081, 9.493, 15.7], [5.198, 6.979, 18.815], [2.234, 1.278, 14.009], [4.08, 1.827, 15.648], [10.278, 2.217, 13.806], [7.148, 4.117, 17.331], [1.611, 5.902, 13.86], [3.678, 4.098, 19.099], [2.55, 8.264, 13.895], [4.176, 1.977, 11.214], [8.055, 7.182, 13.045], [7.028, 3.911, 14.161], [4.95, 8.392, 15.334], [5.829, 10.027, 14.654]]}, "structure_after_r2SCAN": {"cell_angstrom": [10.5, 10.5, 29.0], "elements": "O O O O O Si Si O Si Si Si Si O O O O O O Si O O O Si O Si Si O Si Si O O O O O O Si O O O O Si O O O O Si Si Si O O O Si Si Si O O O O O O O Si O O O Si O O Si Si O O Hf O O O Hf Hf O O O O Hf O O Hf O O Hf O Hf O O O Hf O O O O O Hf Hf O O O O O O O Hf O O O O O O O Hf Hf Hf Hf O O O O O Hf O O Hf Hf O O Hf Hf O O Hf Hf O Hf Hf O O Zr Zr O O O Na O O O Na O O Na O Na Zr O Zr", "tags": "000111011101001011000011101100111010001100010100101011000010011110001111122112112121112111222211122221122222211211121122211122222212112112111221111111111111111111", "positions_angstrom": [[0.65, 7.372, 8.838], [7.923, 1.244, 9.067], [8.606, 9.774, 6.054], [8.484, 7.839, 16.644], [2.272, 5.703, 11.343], [7.934, 6.858, 10.142], [7.054, 9.508, 6.496], [6.779, 7.044, 11.261], [7.991, 2.814, 9.406], [5.271, 7.484, 11.794], [3.577, 5.791, 7.429], [1.309, 1.957, 13.042], [9.646, 9.429, 8.361], [1.666, 3.479, 5.502], [8.959, 8.086, 10.375], [0.365, 2.667, 7.6], [0.129, 4.559, 12.1], [2.957, 4.103, 15.398], [6.63, 6.561, 7.232], [2.725, 1.775, 7.123], [2.504, 6.864, 6.83], [7.392, 6.573, 8.676], [1.618, 4.873, 12.522], [0.717, 9.316, 10.636], [5.282, 3.19, 11.079], [6.426, 0.661, 8.804], [5.724, 0.277, 10.206], [9.206, 4.404, 11.406], [10.016, 9.482, 6.793], [9.395, 3.806, 5.729], [9.149, 3.065, 10.504], [8.908, 5.612, 10.402], [2.256, 3.372, 12.782], [0.58, 0.2, 6.61], [5.208, 5.402, 17.013], [1.262, 1.297, 7.613], [8.175, 3.65, 8.042], [7.003, 2.709, 5.803], [6.555, 3.144, 10.097], [5.214, 9.079, 12.076], [0.353, 3.848, 6.453], [1.536, 0.612, 9.042], [5.041, 6.431, 7.52], [3.163, 10.186, 11.07], [3.737, 4.37, 6.683], [2.056, 5.446, 15.421], [5.783, 1.675, 6.112], [3.136, 2.977, 6.118], [8.153, 4.58, 12.578], [4.432, 2.27, 5.385], [1.122, 1.251, 11.607], [7.929, 3.869, 6.456], [3.504, 5.707, 10.326], [1.688, 0.127, 10.582], [6.676, 9.743, 8.069], [6.801, 7.912, 6.327], [5.627, 1.62, 7.746], [6.175, 0.134, 5.67], [4.902, 6.65, 13.14], [0.434, 5.36, 7.07], [0.163, 8.031, 6.377], [10.281, 8.554, 9.563], [2.95, 6.693, 15.984], [5.705, 3.394, 12.63], [4.48, 4.487, 10.617], [0.928, 6.899, 7.283], [2.892, 5.455, 8.86], [7.207, 5.324, 6.345], [4.689, 0.199, 11.507], [8.89, 8.658, 15.256], [4.28, 7.104, 10.545], [9.516, 10.092, 15.558], [5.309, 6.333, 15.228], [2.044, -0.104, 21.536], [10.788, 8.001, 23.546], [7.54, 6.964, 19.811], [9.225, 5.88, 15.86], [3.791, 1.312, 22.019], [0.649, 5.4, 16.16], [0.72, 1.197, 19.634], [7.292, -0.058, 23.491], [9.772, 7.432, 14.597], [10.789, 6.561, 22.022], [3.808, 1.373, 19.954], [8.799, 1.579, 17.477], [9.396, 4.803, 19.551], [5.539, 7.675, 21.732], [3.452, 7.968, 19.038], [10.326, 0.276, 18.15], [2.967, 10.214, 17.898], [5.54, 9.148, 23.121], [9.051, 5.147, 21.536], [3.79, -0.057, 23.492], [9.037, 7.673, 21.734], [4.344, 3.505, 16.961], [7.619, 1.779, 14.303], [5.414, 3.843, 15.013], [7.286, 8.001, 23.549], [5.54, 2.426, 21.729], [7.292, 5.191, 23.491], [5.54, 3.898, 23.12], [2.192, 2.756, 19.398], [6.673, 0.121, 16.248], [10.793, 5.192, 23.496], [3.79, 5.193, 23.494], [3.791, 8.003, 23.547], [9.051, -0.105, 21.536], [2.042, 5.145, 21.537], [10.792, -0.059, 23.494], [8.976, 7.717, 18.757], [0.535, 3.812, 19.305], [9.041, 2.424, 21.734], [5.869, 2.444, 17.822], [0.652, 1.205, 16.527], [0.5, 8.776, 17.976], [2.04, 7.674, 21.736], [7.249, 5.848, 14.934], [2.329, 8.306, 17.351], [3.789, 6.563, 22.021], [7.288, 6.562, 22.022], [2.041, 9.148, 23.122], [6.985, 1.488, 19.952], [7.452, 4.126, 19.503], [10.35, 6.598, 19.815], [5.545, -0.101, 21.536], [10.792, 2.751, 23.543], [9.041, 9.147, 23.121], [7.289, 2.752, 23.545], [2.043, 2.424, 21.732], [2.043, 3.897, 23.121], [7.084, 0.551, 18.163], [3.793, 2.752, 23.546], [5.74, 9.643, 18.687], [5.803, 3.169, 19.754], [7.29, 1.314, 22.02], [8.921, 5.702, 17.801], [8.622, 9.76, 18.704], [9.044, 3.897, 23.121], [4.088, 9.822, 19.545], [7.684, 8.9, 14.162], [2.539, 0.762, 16.134], [10.792, 1.31, 22.02], [5.542, 5.148, 21.535], [2.679, 2.409, 17.521], [9.304, 1.658, 15.433], [4.172, 2.535, 13.834], [8.81, 3.825, 15.52], [5.002, 0.674, 13.141], [2.36, 9.348, 15.634], [5.534, 6.884, 18.759], [2.405, 1.252, 14.005], [4.322, 1.656, 15.624], [10.463, 2.206, 13.822], [7.399, 3.998, 17.294], [1.776, 5.795, 13.824], [3.989, 3.933, 19.082], [2.723, 8.071, 13.841], [4.262, 1.938, 11.238], [8.228, 7.013, 13.0], [7.252, 3.727, 14.124], [5.222, 8.283, 15.383], [6.05, 9.938, 14.61]]}, "run_times": ["melt and quench of 2 cells with the learned potential PET-MAD, 64 runs (162 atoms): 2,088 to 6,656 s each on 4 vCPUs (AMD EPYC, Intel Xeon).", "r²SCAN relaxation, 127 runs (162 atoms): 109 to 982 s each on 16 vCPUs (AMD EPYC, Intel Xeon).", "HSE06 single point, 4 runs (162 atoms): 477 to 1,001 s each on 16 vCPUs (AMD EPYC, Intel Xeon)."]}